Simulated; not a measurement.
{"series": "Core levels of the products of the adsorption of N2O on the close-packed faces of bare metals", "what_changes": "the metal", "about": "These values are gathered from the members' own records, and the series may have further members that aren't given here. A pair of members is compared in the methods that have both. The methods disagree on it if two put it in opposite orders, each by more than any stated margin, and it's otherwise too close to tell if one is within that margin. Signs are counted likewise. A percentage is null where the mean size is within the margin. Agreement between methods doesn't show that they're right.", "quantities": [{"quantity": "O 1s binding energy from the Fermi level, in eV", "methods_and_checks": ["Plane-wave PAW DFT in VASP 6.6.1, as the difference of total energies with and without a core hole, corrected on a surface for the hole's periodic images. Each functional takes the same structure, which r²SCAN+rVV10 in our DFT code relaxed, mostly from a learned potential's proposal. Each element's binding energies are tied to one measured line, so the functionals' agreement on their size shows little, and it's their changes between members that test them. The runs have a frozen core, and on our test molecules r²SCAN's 2p shifts of Al, Si, P and S were on average 6 to 7% larger than all-electron PySCF's, by up to 0.6 eV, and some metals' were off by as large a share or more. A small shift whose initial- and final-state parts nearly cancel can be off by a larger one. A member with unlike atoms of an element gives the sort that its note names. Unless the quantity names an element, that atom can be of another element from one member to the next, as the one that binds comes first. Outside metals each face has its own zero, its vacuum level, so a change of binding energy between faces includes that of their potentials, and spectra wouldn't show it as it stands. Members can differ in their site and coverage, and their own records have the known errors."], "members": [{"member": "bare Al(111)", "note": "1s of O, bonded to 3 Al of the surface; its sort is unchecked against measurements", "r²SCAN": 530.91, "RPBE": 530.84, "PBEsol": 531.05}, {"member": "bare Co(0001)", "note": "1s of O, bonded to 3 Co of the surface", "r²SCAN": 529.19, "RPBE": 529.49, "PBEsol": 529.73}, {"member": "bare Cu(111)", "note": "1s of O, bonded to 3 Cu of the surface", "r²SCAN": 528.71, "RPBE": 528.84, "PBEsol": 529.06}, {"member": "bare Mo(110)", "note": "1s of O, bonded to 3 Mo of the surface", "r²SCAN": 530.21, "RPBE": 530.29, "PBEsol": 530.49}, {"member": "bare Ru(0001)", "note": "1s of O, bonded to 3 Ru of the surface", "r²SCAN": 530.34, "RPBE": 530.45, "PBEsol": 530.66}, {"member": "bare Rh(111)", "note": "1s of O, bonded to 3 Rh of the surface", "r²SCAN": 529.78, "RPBE": 529.92, "PBEsol": 530.15}, {"member": "bare Ta(110)", "note": "1s of O, bonded to 3 Ta of the surface", "r²SCAN": 530.67, "RPBE": 530.67, "PBEsol": 530.85}, {"member": "bare W(110)", "note": "1s of O, bonded to 3 W of the surface; its sort is unchecked against measurements", "r²SCAN": 530.53, "RPBE": 530.61, "PBEsol": 530.8}, {"member": "bare Ir(111)", "note": "1s of O, bonded to 3 Ir of the surface", "r²SCAN": 530.13, "RPBE": 530.28, "PBEsol": 530.49}, {"member": "bare Pt(111)", "note": "1s of O, bonded to 3 Pt of the surface", "r²SCAN": 529.93, "RPBE": 530.08, "PBEsol": 530.31}], "agreement": {"margin": 0.1, "all methods": {"on_each_member's_sign": {"agree": 10, "disagree": 0}, "on_each_pair's_order": {"agree": 43, "disagree": 0, "too_close_to_tell": 2}}, "RPBE against r²SCAN": {"on_each_member's_sign": {"agree": 10, "disagree": 0}, "on_each_pair's_order": {"agree": 43, "disagree": 0, "too_close_to_tell": 2}, "mean_difference": 0.107, "mean_absolute_difference_as_percent_of_the_mean_size": 0.0, "mean_absolute_difference_in_changes_between_members_as_percent_of_their_mean_size": 14.0}, "PBEsol against r²SCAN": {"on_each_member's_sign": {"agree": 10, "disagree": 0}, "on_each_pair's_order": {"agree": 43, "disagree": 0, "too_close_to_tell": 2}, "mean_difference": 0.319, "mean_absolute_difference_as_percent_of_the_mean_size": 0.1, "mean_absolute_difference_in_changes_between_members_as_percent_of_their_mean_size": 16.4}}}, {"quantity": "shift from free N2O's O bonded to N, in eV", "methods_and_checks": ["Plane-wave PAW DFT in VASP 6.6.1, as the difference of total energies with and without a core hole, corrected on a surface for the hole's periodic images. Each functional takes the same structure, which r²SCAN+rVV10 in our DFT code relaxed, mostly from a learned potential's proposal. Each element's binding energies are tied to one measured line, so the functionals' agreement on their size shows little, and it's their changes between members that test them. The runs have a frozen core, and on our test molecules r²SCAN's 2p shifts of Al, Si, P and S were on average 6 to 7% larger than all-electron PySCF's, by up to 0.6 eV, and some metals' were off by as large a share or more. A small shift whose initial- and final-state parts nearly cancel can be off by a larger one. A member with unlike atoms of an element gives the sort that its note names. Unless the quantity names an element, that atom can be of another element from one member to the next, as the one that binds comes first. Outside metals each face has its own zero, its vacuum level, so a change of binding energy between faces includes that of their potentials, and spectra wouldn't show it as it stands. Members can differ in their site and coverage, and their own records have the known errors."], "members": [{"member": "bare Al(111)", "note": "1s of O, bonded to 3 Al of the surface; counted from free N2O's O bonded to N; its sort is unchecked against measurements", "r²SCAN": -6.82, "RPBE": -6.83, "PBEsol": -6.67}, {"member": "bare Co(0001)", "note": "1s of O, bonded to 3 Co of the surface; counted from free N2O's O bonded to N", "r²SCAN": -7.6, "RPBE": -7.37, "PBEsol": -6.99}, {"member": "bare Cu(111)", "note": "1s of O, bonded to 3 Cu of the surface; counted from free N2O's O bonded to N", "r²SCAN": -8.24, "RPBE": -8.19, "PBEsol": -7.84}, {"member": "bare Mo(110)", "note": "1s of O, bonded to 3 Mo of the surface; counted from free N2O's O bonded to N", "r²SCAN": -6.96, "RPBE": -6.91, "PBEsol": -6.59}, {"member": "bare Ru(0001)", "note": "1s of O, bonded to 3 Ru of the surface; counted from free N2O's O bonded to N", "r²SCAN": -6.41, "RPBE": -6.33, "PBEsol": -5.99}, {"member": "bare Rh(111)", "note": "1s of O, bonded to 3 Rh of the surface; counted from free N2O's O bonded to N", "r²SCAN": -6.89, "RPBE": -6.75, "PBEsol": -6.38}, {"member": "bare Ta(110)", "note": "1s of O, bonded to 3 Ta of the surface; counted from free N2O's O bonded to N", "r²SCAN": -6.24, "RPBE": -6.31, "PBEsol": -6.09}, {"member": "bare W(110)", "note": "1s of O, bonded to 3 W of the surface; counted from free N2O's O bonded to N; its sort is unchecked against measurements", "r²SCAN": -6.36, "RPBE": -6.35, "PBEsol": -6.1}, {"member": "bare Ir(111)", "note": "1s of O, bonded to 3 Ir of the surface; counted from free N2O's O bonded to N", "r²SCAN": -6.11, "RPBE": -6.01, "PBEsol": -5.68}, {"member": "bare Pt(111)", "note": "1s of O, bonded to 3 Pt of the surface; counted from free N2O's O bonded to N", "r²SCAN": -6.08, "RPBE": -6.03, "PBEsol": -5.67}], "agreement": {"margin": 0.1, "all methods": {"on_each_member's_sign": {"agree": 10, "disagree": 0}, "on_each_pair's_order": {"agree": 38, "disagree": 0, "too_close_to_tell": 7}}, "RPBE against r²SCAN": {"on_each_member's_sign": {"agree": 10, "disagree": 0}, "on_each_pair's_order": {"agree": 38, "disagree": 0, "too_close_to_tell": 7}, "mean_difference": 0.063, "mean_absolute_difference_as_percent_of_the_mean_size": 1.2, "mean_absolute_difference_in_changes_between_members_as_percent_of_their_mean_size": 12.1}, "PBEsol against r²SCAN": {"on_each_member's_sign": {"agree": 10, "disagree": 0}, "on_each_pair's_order": {"agree": 38, "disagree": 0, "too_close_to_tell": 7}, "mean_difference": 0.371, "mean_absolute_difference_as_percent_of_the_mean_size": 5.5, "mean_absolute_difference_in_changes_between_members_as_percent_of_their_mean_size": 21.6}}}, {"quantity": "N 1s binding energy from the Fermi level, in eV", "methods_and_checks": ["Plane-wave PAW DFT in VASP 6.6.1, as the difference of total energies with and without a core hole, corrected on a surface for the hole's periodic images. Each functional takes the same structure, which r²SCAN+rVV10 in our DFT code relaxed, mostly from a learned potential's proposal. Each element's binding energies are tied to one measured line, so the functionals' agreement on their size shows little, and it's their changes between members that test them. The runs have a frozen core, and on our test molecules r²SCAN's 2p shifts of Al, Si, P and S were on average 6 to 7% larger than all-electron PySCF's, by up to 0.6 eV, and some metals' were off by as large a share or more. A small shift whose initial- and final-state parts nearly cancel can be off by a larger one. A member with unlike atoms of an element gives the sort that its note names. Unless the quantity names an element, that atom can be of another element from one member to the next, as the one that binds comes first. Outside metals each face has its own zero, its vacuum level, so a change of binding energy between faces includes that of their potentials, and spectra wouldn't show it as it stands. Members can differ in their site and coverage, and their own records have the known errors."], "members": [{"member": "bare Al(111)", "note": "1s of N in N2 (which has no bond to the surface), bonded to N; its own record has a doubt; its sort is unchecked against measurements", "r²SCAN": 400.63, "RPBE": 400.35, "PBEsol": 400.49}, {"member": "bare Co(0001)", "note": "1s of N in N2, bonded to N, and to Co of the surface", "r²SCAN": 400.11, "RPBE": 400.02, "PBEsol": 400.22}, {"member": "bare Cu(111)", "note": "1s of N in N2, bonded to N, and to Cu of the surface", "r²SCAN": 400.67, "RPBE": 400.42, "PBEsol": 400.6}, {"member": "bare Mo(110)", "note": "1s of N in N2, bonded to N, and to 3 Mo of the surface", "r²SCAN": 398.29, "RPBE": 398.34, "PBEsol": 398.56}, {"member": "bare Ru(0001)", "note": "1s of N in N2, bonded to N, and to Ru of the surface", "r²SCAN": 400.35, "RPBE": 400.14, "PBEsol": 400.31}, {"member": "bare Rh(111)", "note": "1s of N in N2, bonded to N, and to Rh of the surface", "r²SCAN": 400.51, "RPBE": 400.29, "PBEsol": 400.44}, {"member": "bare Ta(110)", "note": "1s of N in N2, bonded to N, and to 3 Ta of the surface", "r²SCAN": 398.08, "RPBE": 398.11, "PBEsol": 398.32}, {"member": "bare W(110)", "note": "1s of N in N2, bonded to N, and to 3 W of the surface; its sort is unchecked against measurements", "r²SCAN": 398.43, "RPBE": 398.48, "PBEsol": 398.69}, {"member": "bare Ir(111)", "note": "1s of N in N2, bonded to N, and to Ir of the surface", "r²SCAN": 400.64, "RPBE": 400.43, "PBEsol": 400.6}, {"member": "bare Pt(111)", "note": "1s of N in N2, bonded to N, and to Pt of the surface", "r²SCAN": 400.78, "RPBE": 400.56, "PBEsol": 400.73}], "agreement": {"margin": 0.1, "all methods": {"on_each_member's_sign": {"agree": 10, "disagree": 0}, "on_each_pair's_order": {"agree": 40, "disagree": 0, "too_close_to_tell": 5}}, "RPBE against r²SCAN": {"on_each_member's_sign": {"agree": 10, "disagree": 0}, "on_each_pair's_order": {"agree": 41, "disagree": 0, "too_close_to_tell": 4}, "mean_difference": -0.135, "mean_absolute_difference_as_percent_of_the_mean_size": 0.0, "mean_absolute_difference_in_changes_between_members_as_percent_of_their_mean_size": 12.5}, "PBEsol against r²SCAN": {"on_each_member's_sign": {"agree": 10, "disagree": 0}, "on_each_pair's_order": {"agree": 40, "disagree": 0, "too_close_to_tell": 5}, "mean_difference": 0.047, "mean_absolute_difference_as_percent_of_the_mean_size": 0.0, "mean_absolute_difference_in_changes_between_members_as_percent_of_their_mean_size": 14.9}}}, {"quantity": "shift from free N2O's N bonded to N, in eV", "methods_and_checks": ["Plane-wave PAW DFT in VASP 6.6.1, as the difference of total energies with and without a core hole, corrected on a surface for the hole's periodic images. Each functional takes the same structure, which r²SCAN+rVV10 in our DFT code relaxed, mostly from a learned potential's proposal. Each element's binding energies are tied to one measured line, so the functionals' agreement on their size shows little, and it's their changes between members that test them. The runs have a frozen core, and on our test molecules r²SCAN's 2p shifts of Al, Si, P and S were on average 6 to 7% larger than all-electron PySCF's, by up to 0.6 eV, and some metals' were off by as large a share or more. A small shift whose initial- and final-state parts nearly cancel can be off by a larger one. A member with unlike atoms of an element gives the sort that its note names. Unless the quantity names an element, that atom can be of another element from one member to the next, as the one that binds comes first. Outside metals each face has its own zero, its vacuum level, so a change of binding energy between faces includes that of their potentials, and spectra wouldn't show it as it stands. Members can differ in their site and coverage, and their own records have the known errors."], "members": [{"member": "bare Al(111)", "note": "1s of N in N2 (which has no bond to the surface), bonded to N; counted from free N2O's N bonded to N; its own record has a doubt; its sort is unchecked against measurements", "r²SCAN": -3.82, "RPBE": -3.95, "PBEsol": -3.88}, {"member": "bare Co(0001)", "note": "1s of N in N2, bonded to N, and to Co of the surface; counted from free N2O's N bonded to N", "r²SCAN": -3.39, "RPBE": -3.47, "PBEsol": -3.15}, {"member": "bare Cu(111)", "note": "1s of N in N2, bonded to N, and to Cu of the surface; counted from free N2O's N bonded to N", "r²SCAN": -3.0, "RPBE": -3.24, "PBEsol": -2.95}, {"member": "bare Mo(110)", "note": "1s of N in N2, bonded to N, and to 3 Mo of the surface; counted from free N2O's N bonded to N", "r²SCAN": -5.6, "RPBE": -5.48, "PBEsol": -5.17}, {"member": "bare Ru(0001)", "note": "1s of N in N2, bonded to N, and to Ru of the surface; counted from free N2O's N bonded to N", "r²SCAN": -3.12, "RPBE": -3.26, "PBEsol": -2.98}, {"member": "bare Rh(111)", "note": "1s of N in N2, bonded to N, and to Rh of the surface; counted from free N2O's N bonded to N", "r²SCAN": -2.87, "RPBE": -3.01, "PBEsol": -2.74}, {"member": "bare Ta(110)", "note": "1s of N in N2, bonded to N, and to 3 Ta of the surface; counted from free N2O's N bonded to N", "r²SCAN": -5.55, "RPBE": -5.5, "PBEsol": -5.27}, {"member": "bare W(110)", "note": "1s of N in N2, bonded to N, and to 3 W of the surface; counted from free N2O's N bonded to N; its sort is unchecked against measurements", "r²SCAN": -5.17, "RPBE": -5.1, "PBEsol": -4.86}, {"member": "bare Ir(111)", "note": "1s of N in N2, bonded to N, and to Ir of the surface; counted from free N2O's N bonded to N", "r²SCAN": -2.31, "RPBE": -2.49, "PBEsol": -2.23}, {"member": "bare Pt(111)", "note": "1s of N in N2, bonded to N, and to Pt of the surface; counted from free N2O's N bonded to N", "r²SCAN": -1.95, "RPBE": -2.17, "PBEsol": -1.91}], "agreement": {"margin": 0.1, "all methods": {"on_each_member's_sign": {"agree": 10, "disagree": 0}, "on_each_pair's_order": {"agree": 43, "disagree": 0, "too_close_to_tell": 2}}, "RPBE against r²SCAN": {"on_each_member's_sign": {"agree": 10, "disagree": 0}, "on_each_pair's_order": {"agree": 43, "disagree": 0, "too_close_to_tell": 2}, "mean_difference": -0.089, "mean_absolute_difference_as_percent_of_the_mean_size": 3.7, "mean_absolute_difference_in_changes_between_members_as_percent_of_their_mean_size": 9.5}, "PBEsol against r²SCAN": {"on_each_member's_sign": {"agree": 10, "disagree": 0}, "on_each_pair's_order": {"agree": 43, "disagree": 0, "too_close_to_tell": 2}, "mean_difference": 0.164, "mean_absolute_difference_as_percent_of_the_mean_size": 4.8, "mean_absolute_difference_in_changes_between_members_as_percent_of_their_mean_size": 11.4}}}, {"quantity": "shift from the substrate's own line, of a surface atom that the species has changed, in eV", "methods_and_checks": ["Plane-wave PAW DFT in VASP 6.6.1, as the difference of total energies with and without a core hole, corrected on a surface for the hole's periodic images. Each functional takes the same structure, which r²SCAN+rVV10 in our DFT code relaxed, mostly from a learned potential's proposal. Each element's binding energies are tied to one measured line, so the functionals' agreement on their size shows little, and it's their changes between members that test them. The runs have a frozen core, and on our test molecules r²SCAN's 2p shifts of Al, Si, P and S were on average 6 to 7% larger than all-electron PySCF's, by up to 0.6 eV, and some metals' were off by as large a share or more. A small shift whose initial- and final-state parts nearly cancel can be off by a larger one. A member with unlike atoms of an element gives the sort that its note names. Unless the quantity names an element, that atom can be of another element from one member to the next, as the one that binds comes first. Outside metals each face has its own zero, its vacuum level, so a change of binding energy between faces includes that of their potentials, and spectra wouldn't show it as it stands. Members can differ in their site and coverage, and their own records have the known errors."], "members": [{"member": "bare Al(111)", "note": "2p3/2 of surface Al bonded to 9 Al, and to O of the species; its sort is unchecked against measurements", "r²SCAN": 0.48, "RPBE": 0.48, "PBEsol": 0.48}, {"member": "bare Co(0001)", "note": "2p3/2 of surface Co bonded to 9 Co, and to O of the species; its own record has a doubt", "r²SCAN": 0.03, "RPBE": 0.01, "PBEsol": -0.01}, {"member": "bare Cu(111)", "note": "2p3/2 of surface Cu bonded to 9 Cu, and to O of the species", "r²SCAN": -0.38, "RPBE": -0.36, "PBEsol": -0.35}, {"member": "bare Mo(110)", "note": "3d5/2 of surface Mo bonded to 10 Mo, and to O of the species", "r²SCAN": -0.06, "RPBE": -0.08, "PBEsol": -0.09}, {"member": "bare Ru(0001)", "note": "3d5/2 of surface Ru bonded to 9 Ru, and to O of the species", "r²SCAN": -0.02, "RPBE": -0.03, "PBEsol": -0.02}, {"member": "bare Rh(111)", "note": "3d5/2 of surface Rh bonded to 9 Rh, and to N of the species", "r²SCAN": 0.12, "RPBE": 0.09, "PBEsol": 0.08}, {"member": "bare Ta(110)", "note": "4f7/2 of surface Ta bonded to 10 Ta, and to O of the species", "r²SCAN": 0.79, "RPBE": 0.7, "PBEsol": 0.69}, {"member": "bare W(110)", "note": "4f7/2 of surface W bonded to 10 W, and to O of the species; its sort is unchecked against measurements", "r²SCAN": -0.09, "RPBE": -0.1, "PBEsol": -0.09}, {"member": "bare Ir(111)", "note": "4f7/2 of surface Ir bonded to 9 Ir, and to N of the species", "r²SCAN": 0.08, "RPBE": 0.07, "PBEsol": 0.07}, {"member": "bare Pt(111)", "note": "4f7/2 of surface Pt bonded to 9 Pt, and to N of the species", "r²SCAN": 0.51, "RPBE": 0.47, "PBEsol": 0.46}], "agreement": {"margin": 0.1, "all methods": {"on_each_member's_sign": {"agree": 4, "disagree": 0, "too_close_to_tell": 6}, "on_each_pair's_order": {"agree": 33, "disagree": 0, "too_close_to_tell": 12}}, "RPBE against r²SCAN": {"on_each_member's_sign": {"agree": 4, "disagree": 0, "too_close_to_tell": 6}, "on_each_pair's_order": {"agree": 35, "disagree": 0, "too_close_to_tell": 10}, "mean_difference": -0.021, "mean_absolute_difference_as_percent_of_the_mean_size": 9.8, "mean_absolute_difference_in_changes_between_members_as_percent_of_their_mean_size": 7.9}, "PBEsol against r²SCAN": {"on_each_member's_sign": {"agree": 4, "disagree": 0, "too_close_to_tell": 6}, "on_each_pair's_order": {"agree": 33, "disagree": 0, "too_close_to_tell": 12}, "mean_difference": -0.024, "mean_absolute_difference_as_percent_of_the_mean_size": 11.7, "mean_absolute_difference_in_changes_between_members_as_percent_of_their_mean_size": 10.4}}}]}